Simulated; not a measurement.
{"formula": "Sr2SnSe3", "space_group": "C2/c", "property": "Bader charges", "method": {"name": "r²SCAN+rVV10, with Bader's analysis of the density", "program": "our DFT code", "known_error": "In our tests on over 100 crystals, our DFT code's and VASP's mean charges of an element differed by 0.01 e in the median, and by about 0.3 e at most, in perchlorates, where our DFT code's match a calculation with all the electrons."}, "notes": ["A Bader charge is not an oxidation state: in a salt it's usually smaller, and in an alloy it also counts how the atoms share the space.", "Our own script averages the atoms' charges, and gives any maximum of the density on a bond between two like atoms of a non-metal or metalloid to those atoms.", "The values leave out spin–orbit coupling.", "The remaining notes are on the crystal's structure and ground state.", "The gap in r²SCAN+rVV10 is typically 20 to 30% too narrow, by our tests."], "values": {"mean_charges_e": {"Sr": 1.5, "Sn": 0.92, "Se": -1.31}, "mean_basin_volumes_Å3": {"Sr": 19.4, "Sn": 25.4, "Se": 37.9}}, "structure": {"cell": {"a": 13.845, "b": 6.197, "c": 8.737, "beta": 108.4}, "sites": [["Sr", "8f", 0.1663, 0.0006, 0.0831], ["Sn", "4e", 0, 0.4882, 0.25], ["Se", "4e", 0, 0.0375, 0.25], ["Se", "8f", 0.1646, 0.4996, 0.5824]], "relaxed_in": "r²SCAN+rVV10", "starting_structure": "a calculated one from the Alexandria database"}, "ground_state": {"method": "r²SCAN+rVV10", "program": "our DFT code", "energy_above_hull_meV_per_atom": 34, "magnetic_order": "none"}, "run_times": {"this_property": ["Our DFT code, r²SCAN+rVV10 single point with Bader charges (12 atoms, 120 k-points): 15 s on 16 vCPUs (AMD EPYC)."]}}